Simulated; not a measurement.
{"formula": "Ca8Au2In", "space_group": "C2/m", "property": "relaxed structure and formation energy", "method": {"name": "r²SCAN", "program": "our DFT code", "known_error": "On alloys and other crystals with few anions or none in our tests, it missed measured formation enthalpies by 0.05 eV per atom and volumes by 1.5% on average. Its competing phases and elements may have used any of our builds. Put on one zero, their energies agreed within 0.13 meV per atom in nine of ten, but about one magnetic run in fifty ended in another state."}, "notes": ["A learned potential took the relaxation's first steps, and DFT finished it. No distortion of lower symmetry was looked for, except any that an order of spins or orbitals brings, so the crystal may be unstable against one.", "The values with spin–orbit coupling rest on a further run, with no atom moved. All the others leave it out. In our tests on six compounds, our DFT code and VASP differed by 0.01 eV per atom on average in the coupling's effect on the formation energy.", "The hull is built from a list of measured and predicted phases of these elements, in the same method. Most of those were relaxed by a learned potential and then loosely by DFT, which in a few left the potential's cell as it was.", "In our tests the cohesive energies of 22 transition metals missed by 0.4 eV per atom on average, and a compound carries its elements' errors in proportion.", "The states at the Fermi level are averaged over about 0.1 eV.", "A label such as Ca1 counts that element's sites, in the structure's order.", "The formation energy is relative to fcc Ca, fcc Au and tetragonal In.", "Our list of phases has no other structure of this formula, so none was compared."], "caution": "Some of these results are doubtful; see the notes after them.", "structure": {"cell": {"a": 9.366, "b": 13.733, "c": 5.708, "beta": 104.11}, "sites": [["Ca", "4g", 0, 0.2422, 0], ["Ca", "4i", 0.3736, 0, 0.1919], ["Ca", "8j", 0.1936, 0.1304, 0.5831], ["Au", "4h", 0, 0.3174, 0.5], ["In", "2a", 0, 0, 0]], "relaxed_in": "r²SCAN", "before_relaxation": {"source": "a calculated one from the Alexandria database", "space_group": "C2/m", "cell": {"a": 9.367, "b": 13.801, "c": 5.754, "beta": 104.62}, "sites": [["Ca", "4g", 0, 0.2412, 0], ["Ca", "4i", 0.3745, 0, 0.191], ["Ca", "8j", 0.1948, 0.1295, 0.584], ["Au", "4h", 0, 0.3169, 0.5], ["In", "2a", 0, 0, 0]]}}, "values": {"formation_energy_eV_per_atom": -0.449, "energy_above_hull_meV_per_atom": 56, "cohesive_energy_eV_per_atom": 2.8, "band_gap_eV": 0.0, "states_at_fermi_level_per_eV_per_atom": 0.58, "unenhanced_sommerfeld_coefficient_mJ_per_K2_per_mol_of_atoms": 1.37, "density_g_per_cm3": 3.87, "volume_Å3_per_atom": 32.37, "magnetic_order": "none", "formation_energy_with_spin_orbit_eV_per_atom": -0.462, "band_gap_with_spin_orbit_eV": 0.0, "states_at_fermi_level_with_spin_orbit_per_eV_per_atom": 0.59, "dimensions_of_bonding": 3, "is_polar": false, "nearest_neighbours_Å": {"Ca–Au": 3.03, "Ca–In": 3.33}, "neighbours": {"Ca1": "2 Au at 3.03 Å, 1 In at 3.33 Å and 8 Ca at 3.66 to 3.97 Å", "Ca2": "2 Au at 3.13 Å, 1 In at 3.40 Å and 8 Ca at 3.59 to 3.97 Å", "Ca3": "2 Au at 3.10 and 3.11 Å (108° apart), 8 Ca at 3.52 to 3.91 Å and 2 In at 3.78 and 3.83 Å", "Au": "8 Ca at 3.03 to 3.13 Å [square antiprism]", "In": "12 Ca at 3.33 to 3.83 Å [cuboctahedron]"}, "lowest_mixture_of_other_formulas": [{"formula": "Ca5Au2", "space_group": "C2/c", "share_of_atoms": 0.636, "formation_energy_eV_per_atom": -0.573, "structure_is_from": "the Materials Project"}, {"formula": "Ca8In3", "space_group": "P-1", "share_of_atoms": 0.333, "formation_energy_eV_per_atom": -0.423, "structure_is_from": "the Materials Project"}, {"formula": "Ca", "share_of_atoms": 0.03}], "energy_above_that_mixture_meV_per_atom": 56}, "notes_on_the_results": {"notes": ["In a separate calculation of its elastic constants at 0 K, a strain lowered the structure's energy, so it came out mechanically unstable. These values are for it undistorted.", "No moments survive from a start with parallel spins. The first, coarse run had moments, which died in the relaxation."]}, "run_times": {"relaxation_and_ground_state": ["The learned potential PET-MAD, first guess at the structure, which DFT may not use (11 atoms): 12 s on 4 vCPUs (AMD EPYC).", "Our DFT code, r²SCAN single point, 2 runs (11 atoms): 15 s (96 k-points, light settings) and 32 s (24 k-points, spin-polarised) on 4 vCPUs (AMD EPYC).", "Our DFT code, r²SCAN single point, 2 runs (11 atoms): 14 s (96 k-points, spin-polarised, light settings) and 18 s (270 k-points) on 16 vCPUs (AMD EPYC).", "Our DFT code, r²SCAN relaxation, 2 runs (11 atoms, 135 k-points, spin-polarised, 4 steps): 31 to 32 s each on 16 vCPUs (AMD EPYC).", "Our DFT code, r²SCAN single point with band energies (11 atoms, 144 k-points, bands at 186 k-points): 19 s on 16 vCPUs (AMD EPYC).", "Our DFT code, r²SCAN single point with density of states (11 atoms, 54 k-points, 432-point k-mesh for the density of states): 14 s on 16 vCPUs (AMD EPYC).", "Our DFT code, r²SCAN+SOC single point with density of states (11 atoms, 54 k-points, 432-point k-mesh for the density of states): 44 s on 16 vCPUs (AMD EPYC).", "Together these used 50 vCPU-minutes."]}}